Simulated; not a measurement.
{"formula": "Y2CoPt4Ge3", "space_group": "P-4m2", "property": "plasma frequency and Fermi velocity", "method": {"name": "r²SCAN", "program": "The DFT code and BoltzTraP2 26.3.1", "known_error": "In our tests on 28 metals, its plasma frequencies missed the measured ones by 13% in the median and were mostly too high, most of all in the magnets Fe and FeSn, at 1.7 and 2.6 times the measured."}, "notes": ["BoltzTraP2 interpolated the bands from 720 irreducible k-points. The sums over the Fermi surface are at 300 K, without spin–orbit coupling. The plasma frequency is Drude's, unscreened. All electrons are taken to have one mean free path λ, which isn't calculated. Correlations that make electrons heavier are left out.", "These are the figures of the magnetic order that is given, and can change much with that order.", "The remaining notes are on the crystal's structure and ground state.", "r²SCAN puts the magnetic metals Cr, Fe and Co too low in energy beside many of their compounds, so one that has been made can seem unstable, most of all where that element is among its competing phases.", "r²SCAN can give a metal moments that are too large, or that the real one lacks, and can choose the wrong order."], "caution": "The crystal's structure or ground state is in some doubt; see the notes after the results.", "structure": {"cell": {"a": 4.2, "c": 10.251}, "sites": [["Y", "2g", 0, 0.5, 0.2436], ["Co", "1a", 0, 0, 0], ["Pt", "1c", 0.5, 0.5, 0.5], ["Pt", "1d", 0, 0, 0.5], ["Pt", "2g", 0, 0.5, 0.8686], ["Ge", "1b", 0.5, 0.5, 0], ["Ge", "2g", 0, 0.5, 0.6352]], "relaxed_in": "r²SCAN", "starting_structure": "a calculated one from the Alexandria database"}, "values": {"plasma_frequency_eV": 4.06, "rms_fermi_velocity_1e5_m_per_s": 4.69, "resistivity_times_mean_free_path_1e-16_ohm_m2": 14.7, "lowest_plasma_frequency_eV": 2.9, "highest_plasma_frequency_eV": 4.52, "resistivity_times_mean_free_path_along_best_axis_1e-16_ohm_m2": 11.6, "resistivity_times_mean_free_path_along_worst_axis_1e-16_ohm_m2": 32.1, "spin_polarisation_of_current_percent": 12}, "ground_state": {"method": "r²SCAN", "program": "dft", "energy_above_hull_meV_per_atom": 50, "magnetic_order": "ferromagnetic", "kind_of_order_is_decided_in_this_method": false}, "notes_on_the_results": {"notes": ["The plasma frequency is 4.52 eV in the ab plane and 2.90 along c, with a root mean square of 4.06.", "The resistivity times λ is 11.6 × 10⁻¹⁶ Ω m² in the ab plane and 32.1 along c, with a harmonic mean of 14.7.", "The mean plasma frequency is 3.03 eV for the majority spin and 2.69 eV for the minority spin, which add in squares. In these sums the two spins have 0.24 and 0.28 states per eV and atom, with root-mean-square velocities of 5.15 and 4.26 × 10⁵ m/s. With one relaxation time, the current's spin polarisation is 12%, in favour of the majority spin.", "The remaining notes are on the crystal's structure and ground state.", "The magnetic order is undecided, since the lowest states are too close to rank with confidence."]}, "run_times": {"this_property": ["r²SCAN single point with band energies, 8 runs (10 atoms, 576 k-points, spin-polarised): from 32 s (bands at 50 k-points) to 2.2 min (bands at 320 k-points) on 16 vCPUs, summing to 9.0 min.", "BoltzTraP2, band interpolation and Boltzmann transport, 4 runs (10 atoms): from 4 s (14 bands, 50 irreducible k-points) to 8 s (15 bands, 720 irreducible k-points) on 4 vCPUs (AMD EPYC), summing to 22 s.", "Together these used 2.4 vCPU-hours."]}}